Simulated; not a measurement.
{"formula": "YSeS", "space_group": "Immm", "property": "spin–orbit splittings at the band edges", "method": {"name": "r²SCAN with spin–orbit coupling", "program": "dft", "known_error": "In our tests on 11 semiconductors with no atom heavier than tellurium, r²SCAN's split-off energies were typically 5% under the measured ones (in Carrier and Wei, arXiv:cond-mat/0403409), while its gaps are usually too narrow, and its spin splittings have had only one test against measurement (Sakano et al., arXiv:1205.3005)."}, "notes": ["The bands, and so the gap, were made self-consistent with spin–orbit coupling, with no atom moved.", "The crystal has an inversion, which with time reversal keeps every level twofold, so no band's spins are split.", "Coordinates of k are in the reciprocal axes of the conventional cell."], "values": {"r²SCAN_gap_without_the_coupling_eV": 0.71, "r²SCAN_gap_with_the_coupling_eV": 0.68, "valence_top_at": "zone-boundary point k = (0, 0, 1)", "conduction_bottom_at": "near k = (0, 0.5, 0)", "valence_spin_splitting_meV": 0, "valence_spin_splitting_coefficient_α_eV_Å": 0, "conduction_spin_splitting_meV": 0, "conduction_spin_splitting_coefficient_α_eV_Å": 0}, "structure": {"cell": {"a": 4.036, "b": 5.431, "c": 13.13}, "sites": [["Y", "4i", 0, 0, 0.3449], ["Se", "4g", 0, 0.2801, 0], ["S", "4j", 0.5, 0, 0.2116]], "relaxed_in": "r²SCAN", "starting_structure": "a calculated one from the Alexandria database"}, "ground_state": {"method": "r²SCAN", "program": "dft", "energy_above_hull_meV_per_atom": 16, "magnetic_order": "none"}, "notes_on_the_results": {"notes": ["Without the coupling, neither edge is a threefold level that lies clear of the other bands, so no split-off energy is given.", "The remaining notes are on the crystal's structure and ground state.", "An estimate puts this formula's other structure higher. It rests on a stored DFT result in the DFT code's r²SCAN+rVV10, shifted by a fit to the scale of the DFT code's r²SCAN. Only the shift depends on a structure that a learned potential relaxed.", "At its size, the gap in r²SCAN is typically 20 to 40% too narrow, by our tests, and can be under half the real one."]}, "run_times": {"this_property": ["r²SCAN+SOC single point with band energies (6 atoms, 135 k-points, with a search for the band edges over many further k-points): 9 s on 16 vCPUs (AMD EPYC)."]}}